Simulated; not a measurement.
{"formula": "MnIn2IO8", "space_group": "Cmmm", "property": "magnetic ground state among collinear orders", "method": {"name": "r²SCAN", "program": "dft", "known_error": "On insulators without a U in our tests, it told rightly whether a magnet has a net moment or is an antiferromagnet in 124 of 135, missed measured ordered moments by 0.4 μB on average, and gave an order to 9 of 22 that really have none. Its competing phases and elements may have used any of our builds. Put on one zero, their energies agreed within 0.13 meV per atom in nine of ten, but about one magnetic run in fifty ended in another state."}, "notes": ["The moments are spins alone, and a site's is that within a sphere whose radius is about 0.4 of its atom's shortest bond.", "The values with spin–orbit coupling rest on a further run, with no atom moved and the spins started along c. All the others leave it out."], "caution": "Some of these results are doubtful; see the notes after them.", "values": {"magnetic_order": "antiferromagnetic", "kind_of_order_is_decided_in_this_method": true, "net_moment_μB_per_formula_unit": 0.0, "site_moments_μB": {"Mn": [3.21, -3.21]}, "with_spin_orbit": {"sizes_of_spin_moments_μB": {"Mn": 3.21}}, "without_it_on_the_same_k_points": {"sizes_of_spin_moments_μB": {"Mn": 3.21}}, "list_of_orders": [{"order": "the ground state's order (spins opposed in half of the Mn–Mn pairs at 4.74 Å and all at 6.42 Å)", "energy_meV_per_magnetic_atom": -14.0}, {"order": "spins opposed in all of the Mn–Mn pairs at 4.74 Å and all at 6.42 Å", "energy_meV_per_magnetic_atom": -10.5}, {"order": "spins opposed in none of the Mn–Mn pairs at 4.74 Å and all at 6.42 Å", "energy_meV_per_magnetic_atom": -8.4}, {"order": "spins opposed in half of the Mn–Mn pairs at 4.74 Å and none at 6.42 Å", "energy_meV_per_magnetic_atom": -6.0}, {"order": "parallel spins", "energy_meV_per_magnetic_atom": 0}]}, "structure": {"cell": {"a": 6.497, "b": 6.893, "c": 6.415}, "sites": [["Mn", "2a", 0, 0, 0], ["In", "4l", 0, 0.5, 0.2435], ["I", "2d", 0, 0, 0.5], ["O", "4g", 0.2859, 0, 0], ["O", "4h", 0.2894, 0, 0.5], ["O", "8n", 0, 0.1802, 0.2784]], "relaxed_in": "r²SCAN", "starting_structure": "a calculated one from the Alexandria database"}, "ground_state": {"method": "r²SCAN", "program": "dft", "energy_above_hull_meV_per_atom": 80}, "notes_on_the_results": {"notes": ["By their coarse meshes of k-points, the list's energies can be several meV off.", "Spins are opposed in half of the Mn–Mn pairs at 4.74 Å and in all at 6.42 Å. The spins form alternating (111) layers, 3.8 Å apart.", "This is the lowest state found from six collinear starts. The list's distances and energies, per Mn, are from rougher runs with fewer k-points, on the structure relaxed from parallel spins. With the full k-points, and relaxed only where that promised a gain, this state lies 14.0 meV per Mn below parallel spins. Relaxing this order promised next to no gain, so its structure is the one to which the parallel start relaxed. The list leaves out further states, from −2.5 up.", "Without a U, the gap in r²SCAN of a compound with moments on an open d shell can be several times too narrow."]}}